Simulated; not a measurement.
{"what": "The least recoil energy that knocks MoS off a surface, as in sputtering and in the ion step of plasma atomic layer etching", "surface": "bare Mo(100), then modified (added S: 4 in the cell, or 5.1 per nm²)", "kick": "It's given to the group MoS, led by its Mo, with ligands that it shared with its neighbours, along the outward normal. All its atoms get the same velocity, whereas a real collision usually hits one. Of a recoil of the Mo alone, only 75% would be the motion of the group as a whole, so its threshold could be quite different.", "series": "Other records change the material, its ending, the modifier, its coverage, the kicked atoms or the angle.", "method": "Born–Oppenheimer molecular dynamics in plane-wave PAW DFT, with r²SCAN in VASP, a cutoff of 400 eV and no dipole correction. It has a shifted 2×2 mesh, Gaussian smearing of 0.2 eV, whose free energy it follows, and the PAW files Mo and S.", "search": "The kicked atoms are given one common velocity, and the rest start still, at 0 K. Velocity Verlet moves them on VASP's forces, with no thermostat and a time step that keeps each move under about 0.1 Å. As bonds stretch, the electrons are solved again from spin-polarised starts, and a lower state is taken. A trial near the threshold then goes back to about where that state became the lower. The energy that it still gains is added to the outward motion of the kicked atoms and their ligands. A trial ends once the leading atom has turned back, or has come clear, with whatever it carries, by 2.5 Å more than the covalent radii's sum and at least 4 Å, or by 0.8 Å less once it's over the whole slab and pulled by under 0.2 eV/Å. One that does neither in 1.6 ps or 700 steps, or that nears the slab's next image, counts as not leaving. One that is clear counts as leaving if it has energy to spare. That is its kinetic energy along the normal, less the binding that remains and the numerical drift of the total energy, of which a hot molecule, or one with atoms that weren't kicked, is charged only its rise's share. The binding comes from the slab and the fragment calculated apart, each neutral and as it stands. Kicks are tried until one that takes it off and one that doesn't lie within 6%. That assumes that a stronger kick never does less, which can fail where the atom runs into others or can take them with it. Where that seemed likely, a weaker kick was tried too.", "limits": "This is one site and one direction, and counts only the first flight. What leaves is taken to be neutral, and the electrons stay in their lowest state that was found. Their total spin is free to change, which a real flight may be too quick for, and would then cost more. There are no vibrations, which would spread the threshold, and no spin–orbit coupling, which would lower it for a heavy open-shell atom. It isn't the ion energy at which sputtering begins, since an ion passes on only part of its energy, and that has to be turned outwards.", "check_against_measurements": "Three thresholds in r²SCAN were checked against electron-beam damage. A threshold's largest part is the energy to free an atom, which was checked by 24 elements' cohesive energies, without zero-point or spin–orbit terms. In r²SCAN those are a mean of 0.36 eV (6%) off, and the differences between elements 0.51 eV (25%), of which 94% have the right sign. The three thresholds meet the marks that were set beforehand, but those differences miss theirs, of 20%, so a comparison between elemental solids is rough. Mo's own cohesive energy is 5.70 eV, 16.5% under the measured one (Kittel, 2005). Its bonds to other elements weren't checked.", "slab": "Mo₅₆S₄, over 79 Å². The slab was cut from the bulk crystal, with 7 atomic layers. The lowest 2 are held at the bulk's places. The modified layer is the lowest, in r²SCAN+rVV10 in our DFT code, of those that learned potentials proposed after 7,856 trial structures. A plasma leaves a layer that is less ordered, and often thicker. Its lattice is r²SCAN+rVV10's, from our DFT code. Its free atoms were relaxed in r²SCAN in VASP, to a largest force of 0.04 eV/Å.", "threshold_in_r²SCAN": {"eV": 10.6, "between_eV": [10.3, 10.87], "found": "as the middle of those two kicks, to within 2.7%", "the_Mo_leaves_just_above_it_as": "Mo", "note": "After a kick of 10.3 eV, Mo turns back, with any bonds to the slab stretched far or broken. It then still has 0.7 eV of sideways motion, and wasn't followed further, so it might bounce off, and a kick under this threshold remove it in the end."}, "the_kicked_atoms": {"about": "In r²SCAN, before the kick. Bonds are judged by distance, up to 1.25 times the covalent radii's sum, but none is counted between a compound's cations, and only one for an H on a non-metal. Bader's charges scatter by about 0.1 e between like atoms.", "kicked_mass_Da": 128.0, "depth_of_the_Mo_under_the_highest_atom_Å": 1.06, "bonds_to_the_rest_Å": {"Mo–Mo": [2.67, 2.67, 2.71, 2.71, 3.09, 3.14, 3.14, 3.14, 3.14], "Mo–S": [2.46], "S–Mo": [2.46, 2.46, 2.46, 2.61]}, "bonds_within_the_group_Å": {"Mo–S": [2.46]}, "Bader_charges_e": {"the_kicked_Mo": 0.32, "the_whole_group": -0.65, "mean_of_the_atoms_that_hold_it": {"Mo": 0.21, "S": -0.97}}}, "frozen_removal_energy": {"about": "The energy to take the kicked atoms far away with every atom frozen, theirs and the slab's, as single points on the r²SCAN structure. The slab and the free atoms are each neutral, and each the lowest that a few starting spins led to. The other methods start from r²SCAN's electronic states, and only rVV10 has long-range dispersion. Nothing relaxes, so it's more than a desorption energy.", "eV": {"r²SCAN": 10.24, "r²SCAN+rVV10": 10.83, "PBEsol": 11.86, "RPBE": 9.22}, "the_methods": "agree that it costs energy", "spread_eV": 2.64, "spread_%_of_r²SCAN's": 25.8, "moments_in_r²SCAN_μB": {"free MoS": 4, "the slab that is left": 0.15}}, "trials_in_r²SCAN": [{"kick_eV": 8.755, "outcome": "the Mo turned back", "after_fs": 519, "steps_calculated": 134, "highest_rise_of_the_group's_centre_Å": 4.48, "drift_of_the_total_energy_%_of_the_kick": -1.3}, {"kick_eV": 10.3, "outcome": "the Mo turned back, while still moving fast sideways", "after_fs": 401, "steps_calculated": 110, "highest_rise_of_the_group's_centre_Å": 4.86, "gained_by_changes_of_spin_state_eV": 0.01, "drift_of_the_total_energy_%_of_the_kick": -0.4}, {"kick_eV": 10.87, "outcome": "Mo leaves", "kicked_atoms_that_the_Mo_left_behind": ["S"], "after_fs": 264, "steps_calculated": 79, "highest_rise_of_the_group's_centre_Å": 5.38, "kinetic_energy_along_the_normal_eV": 0.47, "binding_that_remains_eV": 0.14, "spare_eV": 0.39, "drift_of_the_total_energy_%_of_the_kick": -0.6}, {"kick_eV": 14.63, "outcome": "MoS leaves", "after_fs": 150, "steps_calculated": 63, "highest_rise_of_the_group's_centre_Å": 4.86, "kinetic_energy_along_the_normal_eV": 4.4, "binding_that_remains_eV": 0.2, "spare_eV": 4.19, "gained_by_changes_of_spin_state_eV": 0.02, "drift_of_the_total_energy_%_of_the_kick": 0.1}], "the_slowest_flight_that_left": {"about": "In r²SCAN, after the kick of 10.87 eV. The rise, the kinetic energy and the pull are along the normal, for the centre of mass of the kicked atoms with any ligands that hung on them, less any that have broken away. Their moment is that within the PAW spheres, which hold only part of it.", "columns": ["fs", "rise_Å", "kinetic_energy_eV", "the_cell's_potential_energy_eV", "pull_back_eV_per_Å", "moment_μB"], "rows": [[14.33, 0.56, 9.32, 1.52, 4.25, 0.0], [29.11, 1.08, 7.06, 3.49, 4.29, 2.18], [45.58, 1.58, 5.15, 5.08, 3.4, 2.91], [64.23, 2.06, 3.69, 6.52, 2.73, 3.14], [86.01, 2.52, 2.51, 7.65, 2.41, 3.42], [114.95, 3.01, 1.38, 8.38, 2.19, 3.66], [161.66, 3.51, 0.31, 7.98, 2.13, 3.98], [242.3, 4.0, 0.05, 8.26, 2.41, 4.5], [257.47, 5.32, 0.47, 7.65, 0.12, 4.57], [260.73, 5.35, 0.47, 7.55, 0.09, 4.57]], "hardest_pull_eV_per_Å": 4.52, "at_a_rise_of_Å": 0.65, "as_Mo_comes_clear": {"angle_from_the_normal_deg": 51, "kinetic_energy_of_its_sideways_motion_eV": 0.69, "kinetic_energy_of_the_slab_eV": 2.21, "largest_move_of_an_atom_of_the_slab_Å": 0.7}}, "tests_of_the_method": {"The frozen removal energy in r²SCAN on a shifted 4×4 mesh": {"eV": 10.28, "difference_eV": 0.04, "difference_%": 0.4}}, "structure": {"about": "In Å, with atoms counted from 0.", "cell": [[8.893, 0.0, 0.0], [0.0, 8.893, 0.0], [0.0, 0.0, 24.4]], "symbols": ["Mo", "Mo", "Mo", "Mo", "Mo", "Mo", "Mo", "Mo", "Mo", "Mo", "Mo", "Mo", "Mo", "Mo", "Mo", "Mo", "Mo", "Mo", "Mo", "Mo", "Mo", "Mo", "Mo", "Mo", "Mo", "Mo", "Mo", "Mo", "Mo", "Mo", "Mo", "Mo", "Mo", "Mo", "Mo", "Mo", "S", "Mo", "Mo", "Mo", "Mo", "Mo", "Mo", "Mo", "Mo", "Mo", "Mo", "Mo", "Mo", "Mo", "Mo", "Mo", "Mo", "Mo", "Mo", "Mo", "Mo", "S", "S", "S"], "positions": [[0.0, 2.223, 2.0], [2.223, 4.446, 2.0], [0.0, 6.67, 2.0], [2.223, 0.0, 2.0], [4.446, 2.223, 2.0], [6.67, 4.446, 2.0], [4.446, 6.67, 2.0], [6.67, 0.0, 2.0], [0.0, 0.0, 3.572], [2.223, 2.223, 3.572], [0.0, 4.446, 3.572], [2.223, 6.67, 3.572], [4.446, 0.0, 3.572], [6.67, 2.223, 3.572], [4.446, 4.446, 3.572], [6.67, 6.67, 3.572], [0.0, 6.67, 5.103], [2.223, 0.0, 5.103], [0.0, 2.223, 5.103], [2.223, 4.446, 5.103], [0.0, 4.446, 6.725], [2.223, 6.67, 6.718], [0.0, 0.0, 6.725], [2.223, 2.223, 6.718], [0.0, 2.223, 8.251], [2.223, 4.446, 8.251], [0.0, 6.67, 8.251], [2.223, 0.0, 8.251], [0.0, 0.0, 9.798], [2.223, 2.223, 9.868], [0.0, 4.447, 9.798], [2.223, 6.67, 9.868], [0.0, 6.669, 11.345], [2.223, 0.0, 11.345], [0.0, 2.223, 11.345], [2.223, 4.446, 11.345], [0.0, 4.446, 12.408], [4.446, 6.67, 5.103], [6.669, 0.0, 5.103], [4.446, 2.223, 5.103], [6.669, 4.446, 5.103], [4.446, 4.446, 6.725], [6.67, 6.67, 6.718], [4.446, 0.0, 6.725], [6.67, 2.223, 6.718], [4.446, 2.223, 8.251], [6.669, 4.446, 8.251], [4.446, 6.67, 8.251], [6.669, 0.0, 8.251], [4.446, 0.0, 9.798], [6.669, 2.223, 9.868], [4.446, 4.446, 9.798], [6.669, 6.67, 9.868], [4.446, 6.67, 11.345], [6.669, 0.0, 11.345], [4.446, 2.223, 11.345], [6.669, 4.446, 11.345], [4.446, 4.446, 12.408], [8.893, 0.0, 12.408], [4.446, 8.893, 12.408]], "held_atoms": [0, 1, 2, 3, 4, 5, 6, 7, 8, 9, 10, 11, 12, 13, 14, 15], "kicked_atoms": [32, 36], "direction_of_the_kick": [0, 0, 1], "moves_of_over_0.2_Å_by_the_end_of_the_trial_at_10.87_eV": {"Mo 32": [0.0, -1.81, 5.38], "Mo 34": [0.0, 0.3, 0.19], "Mo 35": [-0.08, -0.16, 0.14], "S 36": [0.0, 0.7, -0.04], "Mo 56": [0.08, -0.16, 0.14]}}, "run_times": ["r²SCAN relaxation in VASP (60 atoms): 1,405 s on 32 vCPUs (Intel Xeon).", "single point in VASP (r²SCAN), 6 runs (58 to 60 atoms): 143 to 3,531 s each on 32 vCPUs (AMD EPYC, Intel Xeon).", "single points of a free atom or molecule in VASP, in several spin states (r²SCAN), 3 runs (1 to 2 atoms): 260 to 377 s each on 16 vCPUs (AMD EPYC, Intel Xeon).", "a leg of a r²SCAN trajectory in VASP, 20 runs (60 atoms): 2,346 to 9,999 s each on 32 vCPUs (AMD EPYC, Intel Xeon).", "single points in VASP (r²SCAN, r²SCAN+rVV10, PBEsol, RPBE), 2 runs (58 to 60 atoms): 311 to 412 s each on 32 vCPUs (Intel Xeon).", "single points of a free atom or molecule in VASP, in several spin states (r²SCAN, r²SCAN+rVV10, PBEsol, RPBE) (2 atoms): 532 s on 16 vCPUs (AMD EPYC).", "r²SCAN single point in VASP, with Bader's charges by critic2 (60 atoms): 173 s on 32 vCPUs (AMD EPYC)."]}